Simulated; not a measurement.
{"formula": "FeClF", "space_group": "P4_2/mmc", "property": "magnetic ground state among collinear orders", "method": {"name": "r²SCAN+U (U = 2.5 eV on Fe)", "program": "dft", "known_error": "On oxides and halides with a U in our tests, it told rightly whether a magnet has a net moment or is an antiferromagnet in 158 of 184, missed measured ordered moments by 0.3 μB on average, and gave an order to 10 of 11 that really have none. Its competing phases and elements may have used any of our builds. Put on one zero, their energies agreed within 0.13 meV per atom in nine of ten, but about one magnetic run in fifty ended in another state."}, "notes": ["The moments are spins alone, and a site's is that within a sphere whose radius is about 0.4 of its atom's shortest bond.", "In our tests on five chlorides and bromides, the gap in r²SCAN with a U was up to 1.5 eV too narrow. We have tested no fluoride, whose gap may be several eV too narrow."], "caution": "Some of these results are doubtful; see the notes after them.", "structure": {"cell": {"a": 3.857, "c": 6.851}, "sites": [["Fe", "2c", 0, 0.5, 0], ["Cl", "2e", 0, 0, 0.25], ["F", "2b", 0.5, 0.5, 0]], "relaxed_in": "r²SCAN+U (U = 2.5 eV on Fe)", "starting_structure": "a guess, made by putting other elements into another crystal's structure, and relaxing or resizing it with learned potentials"}, "values": {"magnetic_order": "antiferromagnetic", "kind_of_order_is_decided_in_this_method": true, "net_moment_μB_per_formula_unit": 0.0, "site_moments_μB": {"Fe": [3.34, -3.34], "Cl": [0.08, -0.08, 0.0]}, "list_of_orders": [{"order": "the ground state's order (spins opposed in half of the Fe–Fe pairs at 3.86 Å, half at 4.38 Å and all at 6.86 Å)", "energy_meV_per_magnetic_atom": -28}, {"order": "spins opposed in all of the Fe–Fe pairs at 3.86 Å, half at 4.38 Å and all at 6.86 Å", "energy_meV_per_magnetic_atom": -24}, {"order": "spins opposed in all of the Fe–Fe pairs at 3.86 Å, half at 4.38 Å and none at 6.86 Å", "energy_meV_per_magnetic_atom": -24}, {"order": "spins opposed in none of the Fe–Fe pairs at 3.86 Å, all at 4.38 Å and none at 6.86 Å", "energy_meV_per_magnetic_atom": -8.9}, {"order": "parallel spins", "energy_meV_per_magnetic_atom": 0}]}, "ground_state": {"method": "r²SCAN+U", "program": "dft", "energy_above_hull_meV_per_atom": 0}, "notes_on_the_results": {"notes": ["By their coarse meshes of k-points, the list's energies can be several meV off.", "Spins are opposed in half of the Fe–Fe pairs at 3.86 Å and in half at 4.38 Å. The pairs that F bridges at over 140° are Fe–F–Fe at 3.86 Å (180°), all opposed.", "This is the lowest state found from eight collinear starts. The list's distances and energies, per Fe, are from rougher runs with fewer k-points, on the structure relaxed from parallel spins. With the two compared states relaxed and with the full k-points, this state lies 28 meV per Fe below parallel spins. The list leaves out further states, from −4.7 up.", "The electrons with a U may settle in several states, and this is the lowest that a search found in this cell."]}}